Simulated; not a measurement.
{"formula": "TiNiSb", "space_group": "F-43m", "property": "relaxed structure and ground state", "method": {"name": "OFR2", "program": "VASP 6.6.1", "in_general": "The crystal is relaxed with density functional theory in VASP, a plane-wave PAW code, using OFR2, a meta-GGA functional that takes the density's Laplacian in place of the orbitals' kinetic energy, with spin. DFT starts from a learned potential's guess (PET-MAD or PET-OMat) where that lies near the starting structure, and from the starting structure too where the guess goes far. A few collinear magnetic orders are tried wherever a moment survives, and the relaxation keeps the starting symmetry unless such an order lowers it. All this is at 0 K, for perfectly ordered crystals, without zero-point energy, spin–orbit coupling, a Hubbard U or long-range dispersion forces. VASP gives the energies, forces and stresses, and our own optimiser moves the atoms and the cell, with the stress corrected for the finite cutoff. In our tests 14 of 17 magnets with up to four atoms gave a result, for 4 to 38 core-hours each, and most larger ones hadn't after three hours on 16 CPUs. Its stress missed its energy's slope by enough to move the volumes of elemental H, Mn and Fe by 4 to 5%, and its forces on Zr were noisy by up to 0.08 eV/Å. Two elements that it doesn't take here converged in it to energies that seem too low by over 0.1 eV per atom, and a compound could do the same.", "caveats": ["In our tests this functional took one or more elements, which it isn't run on, to energies that seem too low by over 0.1 eV per atom. A compound could do the same."]}, "values": {"volume_Å3_per_atom": 16.99, "density_g_per_cm3": 7.44, "formation_energy_eV_per_atom": -0.542, "band_gap_eV": 0.0, "magnetic_order": "none"}, "structure": {"cell": {"a": 5.886}, "sites": [["Ti", "4a", 0, 0, 0], ["Ni", "4c", 0.25, 0.25, 0.25], ["Sb", "4b", 0.5, 0.5, 0.5]], "relaxed_in": "OFR2", "starting_structure": "a measured one from the Crystallography Open Database", "before_relaxation": {"space_group": "F-43m", "cell": {"a": 5.878}, "sites": [["Ti", "4a", 0, 0, 0], ["Ni", "4c", 0.25, 0.25, 0.25], ["Sb", "4b", 0.5, 0.5, 0.5]]}}, "measured": ["Measured at an unlisted temperature: a = 5.878 Å (Acta Physica Polonica, A 44, 147, 1973; COD 1539550). The relaxed volume is 0.4% larger."], "notes_on_the_results": {"notes": ["Relaxed TiNiSb: space group F-43m, 3 atoms in the primitive cell, 16.99 Å³ per atom, 7.44 g/cm³", "Neighbours: Ti has 4 Ni at 2.55 Å and 6 Sb at 2.94 Å. Ni has 4 Ti at 2.55 Å and 4 Sb at 2.55 Å. Sb has 4 Ni at 2.55 Å and 6 Ti at 2.94 Å.", "Formation energy: −0.542 eV per atom, from hcp Ti (space group P6_3/mmc), ferromagnetic fcc Ni (space group Fm-3m) and rhombohedral Sb (space group R-3m).", "Magnetism: no moments. No lower state came from starting with parallel or opposed spins. The first, coarse run had moments, which died in the relaxation.", "Band gap (OFR2): none, so it is a metal. The density of states at the Fermi level, averaged over about 0.1 eV, is 0.98 per eV per atom."]}, "run_times": {"this_calculation": ["VASP, OFR2 single point, 11 runs (light settings): from 73 s (3 atoms, 5×5×5 k-mesh, spin-polarised) to 7.4 min (6 atoms, 256 k-points, spin-polarised) on 4 vCPUs, summing to 43 min.", "The learned potential PET-OMat, finite-difference Hessian to precondition DFT's relaxation, 3 runs (3 atoms): 10 to 13 s each on 4 vCPUs (AMD EPYC), summing to 34 s.", "VASP, OFR2 relaxation, 2 runs (3 atoms, 7×7×7 k-mesh, spin-polarised, 3 steps): 5.1 to 6.7 min each on 4 vCPUs.", "VASP, OFR2 relaxation (3 atoms, 13×13×13 k-mesh, 3 steps): 3.7 min on 16 vCPUs (AMD EPYC).", "VASP, OFR2 single point with band energies (3 atoms, 1,024 k-points, bands at 96 k-points): 2.8 min on 4 vCPUs (AMD EPYC).", "Together these used 4.8 vCPU-hours."]}}